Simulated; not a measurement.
{"formula": "Ca16Mg12Pd", "space_group": "Cm", "property": "orbital make-up of the electronic states", "method": {"name": "r²SCAN, with Löwdin's projections of the states", "program": "our DFT code", "known_error": "In our tests on 61 crystals, our DFT code and VASP agreed within 0.05 eV on a centre and 1 point on a share nine times in ten, but another choice of orbitals often changes a share by 10 to 60% of itself, and typically moves a centre by 0.1 eV, or by 0.3 for an early metal's d and 0.7 for a metal's p."}, "notes": ["Our DFT code projects the states on free atoms' orbitals, made orthogonal by Löwdin's method, and our own script averages over energy, so counts and shares are approximate.", "A shell's centre is the mean energy of the middle 80% of its filled states, over all its element's atoms, and its marks are the means around their 10% and 90% points. Its count includes its share of the bonds, so a formally empty shell has one too.", "Energies are from the Fermi level, and states are counted down to −12 eV. A shell may have gaps between its marks, so its centre is a mean and needn't be a level. Weight in a distant band can pull a mark far out, and the centre too.", "Densities of states are of both spins, and are converged to about 5%, except beside narrow peaks and in dips. Those at the Fermi level are averaged over about 0.1 eV, so beside a steep edge they take in its tail.", "The empty d shell of Ca is projected on for the shares, and not for the counts.", "The d shell of Ca is wide enough to take in part of the neighbours' states, so its weight at the Fermi level can be too high."], "caution": "Some of these results are doubtful; see the notes after them.", "structure": {"cell": {"a": 12.353, "b": 17.244, "c": 10.629, "beta": 124.28}, "sites": [["Ca", "2a", 0, 0, 0], ["Ca", "2a", 0.0256, 0, 0.3674], ["Ca", "2a", 0.3049, 0, 0.0538], ["Ca", "2a", 0.4533, 0, 0.6624], ["Ca", "4b", 0.0266, 0.2937, 0.6564], ["Ca", "4b", 0.0586, 0.3866, 0.3791], ["Ca", "4b", 0.2141, 0.206, 0.0323], ["Ca", "4b", 0.3263, 0.329, 0.3463], ["Ca", "4b", 0.3529, 0.3441, 0.7627], ["Ca", "4b", 0.4464, 0.1425, 0.9342], ["Mg", "2a", 0.6566, 0, 0.1774], ["Mg", "2a", 0.8385, 0, 0.5566], ["Mg", "4b", 0.0063, 0.1917, 0.1688], ["Mg", "4b", 0.1015, 0.093, 0.7081], ["Mg", "4b", 0.1929, 0.1865, 0.5251], ["Mg", "4b", 0.2389, 0.4116, 0.9754], ["Mg", "4b", 0.2612, 0.0956, 0.3247], ["Pd", "2a", 0.7231, 0, 0.7281]], "relaxed_in": "r²SCAN", "starting_structure": "a calculated one from the Alexandria database"}, "values": {"filled_shells": {"Pd 4d": {"electrons_per_atom": 9.7, "centre_eV": -2.83, "lower_mark_eV": -3.1, "upper_mark_eV": -2.4}}, "states_at_the_fermi_level_per_eV_per_atom": 0.74, "mean_states_per_eV_per_atom_in_ranges_from_the_fermi_level": {"−1.5 to 0 eV": 0.59, "−0.3 to 0 eV": 0.7, "0 to 0.3 eV": 0.84, "0 to 1.5 eV": 0.94}, "shares_at_the_fermi_level_percent": {"Ca 3d": 55, "the rest": 45}, "states_at_the_fermi_level_per_eV_per_atom_of_its_element": {"Ca 3d": 0.73, "Pd 4d": 0.092}}, "ground_state": {"method": "r²SCAN", "program": "our DFT code", "energy_above_hull_meV_per_atom": 72, "magnetic_order": "none"}, "notes_on_the_results": {"notes": ["Within 1.5 eV of the Fermi level the density of states, per eV and atom and averaged over about 0.1 eV, is highest (1.06) at +1.10 eV. Within 1.5 eV of the Fermi level it is lowest (0.41) at −1.35 eV.", "The rest of the states lies in shells that aren't named, such as most elements' outer s, or in no orbital, as between the atoms. At the Fermi level it is so large that the named shells are a poor description. Most metals' empty p shells aren't projected on, so their neighbours' counts and shares take in part of that weight."]}, "run_times": {"this_property": ["Our DFT code, r²SCAN single point with density of states, 2 runs (29 atoms, 4×4×4 k-mesh, 8×8×8 k-mesh for the density of states): 11 to 19 min each on 16 vCPUs (Intel Xeon).", "Of these, the runs added for the analysis of the shells (methods run: r²SCAN) used 3.0 vCPU-hours.", "Of these, the runs added for the analysis of the Fermi level (methods run: r²SCAN) used 5.2 vCPU-hours.", "A calculation may also rest on runs that weren't added for it."]}}